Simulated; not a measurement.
{"formula": "Zr3WN6", "space_group": "Cmc2_1", "property": "quasiparticle band gap", "method": {"name": "G₀W₀ from r²SCAN, without phonons or spin–orbit coupling, but for the values that name the coupling", "program": "dft", "known_error": "In our tests on nine chalcogenides, nitrides and silicides of early transition metals, G₀W₀ from r²SCAN missed the measured gap by 0.15 eV on average, and was usually too wide."}, "notes": ["For the gap with spin–orbit coupling, each band edge is moved as the coupling moves it in r²SCAN.", "The DFT code gives the quasiparticle levels, and our own scripts extrapolate them in plane waves and k-points and interpolate them onto a denser mesh of k-points.", "Coordinates of k are in the reciprocal axes of the conventional cell."], "values": {"band_gap_eV": 2.56, "gap_type": "indirect", "valence_top_at": "zone-boundary point k = (0, 1, 0)", "conduction_bottom_at": "near k = (0, 0, 0.31)", "least_direct_gap_eV": 2.88, "least_direct_gap_at": "Γ", "numerical_error_eV": 0.06, "quasiparticle_weight_at_valence_top": 0.76, "quasiparticle_weight_at_conduction_bottom": 0.79, "gap_between_the_same_states_in_r²SCAN_eV": 1.99, "gap_between_the_same_states_with_bare_exchange_eV": 9.5, "band_gap_with_spin_orbit_eV": 2.56, "least_direct_gap_with_spin_orbit_eV": 2.87}, "structure": {"cell": {"a": 8.592, "b": 10.934, "c": 5.321}, "sites": [["Zr", "4a", 0, 0.0951, 0], ["Zr", "8b", 0.1953, 0.4041, 0.0538], ["W", "4a", 0, 0.299, 0.5816], ["N", "4a", 0, 0.2875, 0.2274], ["N", "4a", 0, 0.4568, 0.7186], ["N", "8b", 0.1616, 0.019, 0.2777], ["N", "8b", 0.1631, 0.2299, 0.7531]], "relaxed_in": "r²SCAN", "starting_structure": "a calculated one from the Alexandria database"}, "ground_state": {"method": "r²SCAN", "program": "dft", "energy_above_hull_meV_per_atom": 0, "band_gap_eV": 1.98, "band_gap_with_spin_orbit_eV": 1.97, "magnetic_order": "none"}, "notes_on_the_results": {"notes": ["On 32 k-points, with the screening and the empty bands cut off at 100 eV, G₀W₀'s gap is an unconverged 2.33 eV. Extrapolating the mesh, from 12 and 32 points, changes that by 0.00 eV. Extrapolating the basis, by runs with harder PAW files and cutoffs of up to 260 eV on a coarser mesh, and by a remainder that is fitted to higher cutoffs in small cells, changes it by +0.23 eV. An edge lies between the mesh's points, where the correction is interpolated. The numerical error is about ±0.06 eV, mostly from the basis.", "Spin–orbit coupling changes r²SCAN's gap by under 0.02 eV."]}, "run_times": {"this_property": ["G₀W₀@r²SCAN quasiparticle energies with their ground state, 4 runs (20 atoms): from 12 s (2 k-points, 647 bands, 100 eV screening cutoff) to 43 s (12 k-points, 647 bands, 100 eV screening cutoff) on 4 vCPUs (AMD EPYC), summing to 2.0 min.", "G₀W₀@r²SCAN quasiparticle energies with their ground state, 2 runs (20 atoms): 50 s (2 k-points, 2,473 bands, 260 eV screening cutoff) and 84 s (32 k-points, 647 bands, 100 eV screening cutoff) on 16 vCPUs.", "r²SCAN single point with band energies, 2 runs (20 atoms, 48 k-points): 13 s (bands at 9 k-points) and 14 s (bands at 3 k-points) on 4 vCPUs.", "r²SCAN+SOC single point with band energies (20 atoms, 48 k-points, with a search for the band edges over many further k-points): 42 s on 16 vCPUs (AMD EPYC).", "Together these used 57 vCPU-minutes."]}}